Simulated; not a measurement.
{"film": "amorphous In₂O₃", "defect": "one added H", "series": "Added H atoms in amorphous In₂O₃, from site to site", "method": "Plane-wave PAW DFT in our DFT code, at the one k-point (¼, ¼, ¼) and at the film's own fixed lattice. r²SCAN found the structures, with the middle of a smooth cutoff at 330 eV in the searches and then at 540 eV. HSE06, DD-PBE0 and HISS are single points at those structures, at 510 eV. DD-PBE0 has 1/ε∞ = 0.243 of exact exchange, by the film's calculated ε∞, and HISS is a double range-separated hybrid. An even number of electrons was relaxed without spin, and then tested for a lower magnetic state in r²SCAN, but in the hybrids only at saddles with a narrow gap. \"HSE06, relaxed\" is no single point, but has each structure converged again in HSE06. At each charge DFT relaxed starting structures about the site, and for a full shell that stayed there a learned potential proposed more. The lowest form at the site was taken, which needn't be the lowest in the cell. Where hops were searched, it then settled, step by step, into any lower minimum that it reaches with its electrons kept, either over less than 0.2 eV or, if that minimum is no hop away, by a way no higher than its lowest hop. Values are for the settled form unless they say otherwise. H was searched throughout one sphere, of radius 3.5 Å about an O, so its forms lie at different places. At +1 it's a hydroxyl. At −1 it was searched as H⁻ on metal, and separately as a hydroxyl beside two electrons that metals trap within 4.2 Å of the H, and a level takes the lower of those in each method unless it says otherwise. That second search mostly began by drawing two metals together as the O between them made way. It had no learned potential, hops or settling, so how fast its form arises is unknown, and charge 0 wasn't started from it. A formation energy has the Fermi level at the conduction edge, counts O from ½O₂ and H from ½H₂ at rest, and has Kumagai and Oba's correction for a charge's images. A level (q/q′) is the Fermi level at which those charges tie. Levels are counted from the same method's conduction edge in the perfect cell, with its atoms at rest, so a negative one is in the gap and a positive one in the band. That edge is at Γ, from a 2×2×2 mesh. Electrons that spread over more than a quarter of the atoms are the band's, and give no value. Atoms' shares and charges, lengths and harmonic wavenumbers are r²SCAN's. A free energy adds the ideal gas and three modes for each atom that comes or goes, and no other change in the film's vibrations or edges. To see whether the glass itself had relaxed, each full shell's form was undone, with any missing O put back in the best of up to 25 holes. A form one hop away wasn't, and may include such a gain. It's the end of one of the lowest few hops, and others may end lower. In, Ga and Zn count as bonded to O within 2.65, 2.35 and 2.5 Å, and to H within 2.45, 2.2 and 2.25. A bond to O is broken or made if it passes that by 0.15 Å on both sides. Coordinates are in Å from the O, the vacant site, the H or the middle of two H.", "film's_making": "The film is modelled by 7 cubic, periodic and stoichiometric cells of 180 atoms, with no surface and no hydrogen of their own. A learned potential cooled each from a melt, at 30 K/ps from 1,900 to 700 K, at no pressure. Most compositions were cooled more slowly, but those like this one then tend to crystallise. 5 more of this film's cells were dropped for beginning to crystallise. r²SCAN relaxed the cells to zero pressure, though a cube keeps a shear stress of about 1 GPa, and aged them: it put a vacancy (neutral, and +2) or a proton at each O, or a hydride beside each metal atom, relaxed, undid that and relaxed again, and kept any form that was over 0.04 eV lower with no O–O or metal–metal bond. A wider search can still find lower ones. A sputtered or ALD film isn't made so, and its structure may differ.", "known_errors": "At 34 sites r²SCAN's search was repeated with twice the effort and another seed. Of their 60 forms, 49 kept their energy within 0.05 eV. Seven came out lower, by up to 0.4 eV (about 30% of r²SCAN's gap), and four higher, by up to 0.75. Forms in five compositions were relaxed again in cells eight times as large, in r²SCAN at the lower cutoff and with no new search. Some bare vacancies then gave their electrons to the band, and fell by 0.4 to 1.5 eV (30% of r²SCAN's gap or more), so the small cell can hold forms that a film wouldn't. They were all three neutral ones whose filled level lay within 0.3 eV of the conduction edge, three of 13 from there to 0.7, and seven of nine at +1 within 0.6, but none of 13 deeper forms. With electrons kept at the defect, 39 levels moved by 0.05 eV (root mean square; 4% of that gap), and 81 formation energies by 0.06, but 20 others, in which more than five atoms move over 0.5 Å, by 0.18 (15%). At the same structures, 16 r²SCAN levels differed in VASP by 0.04 eV, and 40 formation energies by 0.07 (root mean squares; 3 and 5% of the gap). From each method's conduction edge, 29 levels lay on average 0.57 eV higher in r²SCAN than in the RPA with G₀W₀'s edge, and 0.40 higher in HSE06 (19 and 14% of G₀W₀'s gap). DD-PBE0's and HISS's differed from the RPA's by 2 and 5% of it (root mean squares), though their gaps are 17% wider. Those tests were made before the hydroxyl was searched at −1. With about twice the starts its energy stayed within 0.05 eV at 17 of 24 sites, fell at six, by up to 0.3 eV (about 25% of r²SCAN's gap), and rose at one, by 0.4. A site then also starts from the whole cell's other minima, which lowered about one in eight, by a median of 0.3 eV and up to 1.2. Others may be missed by as much. In cells eight times as large, 20 forms with two electrons trapped beside one H were relaxed again too. Five of the nine whose filled level lay over r²SCAN's conduction edge or within 0.3 eV of it gave them to the band, but none of 11 deeper ones. With their electrons kept, their levels moved by 0.05 eV (root mean square; 3% of r²SCAN's gap). With the hydroxyl, 13 r²SCAN levels differed in VASP by 0.02 eV (2% of the gap), and 11 lay on average 0.57 eV over the RPA's, HSE06's 0.36 over, DD-PBE0's 0.04 under and HISS's 0.06 over (19, 12, 1 and 2% of G₀W₀'s gap). The correction for images puts its whole charge at the H, which by a model of two point charges lowers its level by about 0.02 eV.", "lab_check": "We found no measured thermodynamic level or formation energy of this defect in an amorphous film, so those and their trends with composition are unchecked. r²SCAN and HSE06 make H a shallow donor in crystalline ZnO, In₂O₃ and β-Ga₂O₃, as H or muonium is observed to be, while DD-PBE0 and HISS put its (+1/−1) level 0.3 eV under β-Ga₂O₃'s conduction edge. In dense amorphous InGaZnO₄ each method makes the lowest H⁺ stabler than the lowest H⁻ up to the conduction edge, in all eight cells, and in HSE06 no neutral atom was stable at any of 58 sites, as measured carriers and muons imply. A hydroxyl beside two trapped electrons, which was searched after that check, is stabler than the cell's lowest H⁺ at the edge in one of them in DD-PBE0 and HISS, and in none in r²SCAN or HSE06. With no bar set, H⁻'s filled level there (at the 50 or so sites where it stood out from the valence band) was on average 27% shallower in HSE06 than a measured state that grows with H but may be OH's, and 3 to 6% deeper in HISS and DD-PBE0. Five of hydrogen's harmonic wavenumbers in crystalline ZnO and In₂O₃ were 5.3% from measured ones in r²SCAN (root mean square, with the stretches' anharmonicity taken out), which just misses our bar of 5%. HSE06's gap of amorphous InGaZnO₄ is 21% under measured ones, and DD-PBE0's and HISS's are 8 to 9% over.", "cell": {"atoms": "In72 O108", "side_Å": 13.44, "film's_density_g/cm³": 6.77}, "site": "cell 4, site 104, an O that was chosen at random, apart from its cell's others", "cell's_gap_eV": {"r²SCAN": 0.99, "HSE06": 1.93, "DD-PBE0": 2.55, "HISS": 2.83, "HSE06, relaxed": 2.04}, "calculated_static_permittivity_in_the_correction": 15.9, "charges": [{"charge": "+1", "starting_structures": "52, of which 10 went to another place or bonding", "hydrogen_is": "a hydroxyl", "hydrogen": [{"nearest_O_Å": 0.986, "next_O_Å": 1.91, "between_those_O_Å": 2.88, "nearest_O's_metals": "In at 2.23 Å (6 O), In at 2.28 Å (6 O), In at 2.29 Å (6 O)", "Bader_charge_e": 0.62}], "from_the_chosen_site_Å": 2.98, "film's_change": {"furthest_move": "O by 0.70 Å", "move_over_0.5_Å": "1 O", "bonds_broken": "1 In–O", "bonds_made": "2 In–O"}, "atoms_within_3.5_Å_xyz": "H 0.00 0.00 0.00; O 0.91 -0.29 0.24; O -1.61 0.59 -0.82; In 1.17 -1.32 2.27; In 2.15 -1.59 -1.08; In 2.64 1.17 0.58; O -2.21 -1.66 1.04; O -0.40 -0.08 2.97; In -0.72 1.72 -2.43; In -2.65 -1.19 -1.06; In -2.35 2.17 0.40; O -0.79 3.18 -0.79", "H's_wavenumbers_cm⁻¹": [3326, 952, 876], "formation_energy_eV": {"r²SCAN": -1.52, "HSE06": -1.47, "DD-PBE0": -1.19, "HISS": -1.21, "HSE06, relaxed": -1.42}, "of_which_the_images'_correction_in_r²SCAN_eV": 0.08, "to_add_for_a_free_energy_eV": {"for its H, against 0.05 bar of H₂": {"100 °C": 0.44}}}, {"charge": "0", "searched_without": "any start from the hydroxyl beside trapped electrons, which with one electron may be a form too, and the lowest", "starting_structures": "2, of which 1 trapped their charge elsewhere in the film and 1 gave electrons to the conduction band", "no_form": "r²SCAN found none here, and the hybrids weren't tried."}, {"charge": "−1", "searched_as": "H⁻ on metal", "starting_structures": "45, of which 5 went to another place or bonding and 12 gave electrons to the conduction band", "hydrogen_is": "H on metal", "hydrogen": [{"nearest_O_Å": 2.731, "its_metals": "In at 1.82 Å (5 O), In at 2.03 Å (5 O)", "Bader_charge_e": -0.43}], "from_the_chosen_site_Å": 2.78, "film's_change": {"furthest_move": "O by 2.17 Å", "move_over_0.5_Å": "2 O and 1 In", "bonds_broken": "5 In–O", "bonds_made": "4 In–O"}, "atoms_within_3.5_Å_xyz": "H 0.00 0.00 0.00; In -0.22 1.28 1.28; In 0.52 -1.83 -0.70; O -0.72 -2.47 0.91; O -2.03 0.29 -1.88; O 1.07 -0.74 -2.50; O 2.46 -1.40 0.29; O 1.97 1.62 1.32; O -2.54 0.40 1.36; O -1.30 2.72 0.02; In -0.32 0.60 -3.05; O 0.35 0.21 3.15; In -3.02 1.49 -0.48; In -2.55 -1.70 1.49", "H's_wavenumbers_cm⁻¹": [1522, 696, 632], "highest_filled_Kohn–Sham_level_with_over_8%_on_H,_where_near_or_over_the_valence_edge_eV": {"HSE06": -1.86, "DD-PBE0": -2.48, "HISS": -2.67, "HSE06, relaxed": -1.93}, "formation_energy_eV": {"r²SCAN": 0.86, "HSE06": 0.65, "DD-PBE0": 0.38, "HISS": 0.03, "HSE06, relaxed": 0.63}, "of_which_the_images'_correction_in_r²SCAN_eV": 0.08, "to_add_for_a_free_energy_eV": {"for its H, against 0.05 bar of H₂": {"100 °C": 0.29}}}, {"charge": "−1", "searched_as": "a hydroxyl beside two trapped electrons", "starting_structures": "86, of which 65 gave electrons to the conduction band, 5 went to another place or bonding and 6 trapped their charge elsewhere in the film", "hydrogen_is": "a hydroxyl", "hydrogen": [{"nearest_O_Å": 0.996, "next_O_Å": 1.78, "between_those_O_Å": 2.77, "nearest_O's_metals": "In at 2.24 Å (6 O), In at 2.26 Å (6 O), In at 2.27 Å (6 O)", "Bader_charge_e": 0.63}], "trapped_electrons": {"of_the_highest_filled_level": "In with 3 O has 22% (and gains 0.65 e), In with 5 O has 12% (and gains 0.34 e)", "closest_of_those_metals": "In–In at 3.18 Å, against 3.71 in the perfect film"}, "from_the_chosen_site_Å": 2.96, "film's_change": {"furthest_move": "O by 1.83 Å", "move_over_0.5_Å": "3 O and 1 In", "bonds_broken": "4 In–O", "bonds_made": "3 In–O"}, "atoms_within_3.5_Å_xyz": "H 0.00 0.00 0.00; O 0.90 -0.32 0.26; O -1.54 0.53 -0.72; In 1.12 -1.36 2.27; In 2.14 -1.64 -1.05; In 2.62 1.12 0.58; In -2.43 -1.39 -0.95; In -0.75 1.65 -2.39; O -0.42 -0.10 2.98; O -2.29 -1.77 1.21; In -2.35 2.12 0.41; O -0.83 3.15 -0.79; O 1.62 2.59 1.66", "H's_wavenumbers_cm⁻¹": [3116, 996, 968], "trapped_electrons'_Kohn–Sham_level_eV": {"r²SCAN": 0.08, "HSE06": -0.3, "DD-PBE0": -0.88, "HISS": -0.67, "HSE06, relaxed": -0.73}, "formation_energy_eV": {"r²SCAN": 0.27, "HSE06": 0.01, "DD-PBE0": -0.26, "HISS": -0.38, "HSE06, relaxed": -0.04}, "of_which_the_images'_correction_in_r²SCAN_eV": 0.06, "to_add_for_a_free_energy_eV": {"for its H, against 0.05 bar of H₂": {"100 °C": 0.43}}, "relaxed_at_+1,_in_r²SCAN_at_the_lower_cutoff": {"over_the_form_given_at_+1_eV": 0.32, "film's_furthest_atom_from_its_first_place_Å": 0.86}}], "level_(+1/−1)_from_the_conduction_edge_eV": {"r²SCAN": 0.89, "HSE06": 0.74, "DD-PBE0": 0.47, "HISS": 0.41, "HSE06, relaxed": 0.69}, "that_level_with_each_form_at_−1_eV": {"searched as H⁻ on metal": {"r²SCAN": 1.19, "HSE06": 1.06, "DD-PBE0": 0.78, "HISS": 0.62, "HSE06, relaxed": 1.02}, "searched as a hydroxyl beside two trapped electrons": {"r²SCAN": 0.89, "HSE06": 0.74, "DD-PBE0": 0.47, "HISS": 0.41, "HSE06, relaxed": 0.69}}, "stable_charge_at_the_conduction_edge,_before_any_hop": {"r²SCAN": "+1", "HSE06": "+1", "DD-PBE0": "+1", "HISS": "+1", "HSE06, relaxed": "+1"}, "those_methods_agree_on_it": true, "notes": ["In the first form at −1, the film doesn't go back once the defect is undone, but in r²SCAN stays 0.24 eV over where it began.", "In the second form at −1, in r²SCAN and HSE06, the highest filled level lies over the conduction edge or within 0.3 eV of it, so in a larger cell the band may take its electrons.", "In the second form at −1, the film doesn't go back once the defect is undone, but in r²SCAN stays 0.23 eV over where it began."], "note_on_the_runs": "A run of rough relaxations has up to four, with the time of all and the steps of the longest.", "run_times": ["rough r²SCAN relaxations of a search, in our DFT code, 30 runs (180 to 181 atoms): 66 to 739 s each on 8 vCPUs (AMD EPYC, Intel Xeon).", "relaxations with a learned potential, and not DFT, 2 runs (181 atoms): 10 to 11 s each on one shared H100.", "r²SCAN relaxation and single point, in our DFT code, 5 runs (180 to 181 atoms): 157 to 506 s each on 8 vCPUs (AMD EPYC, Intel Xeon).", "single points in HSE06, DD-PBE0, HISS, with the search for lower states, in our DFT code, 3 runs (180 to 181 atoms): 40 to 53 s each on one H200.", "HSE06 relaxation and single point, in our DFT code, 3 runs (180 to 181 atoms): 20 to 30 s each on one H200.", "r²SCAN force constants by finite differences, in our DFT code, 3 runs (181 atoms): 287 to 578 s each on 8 vCPUs (AMD EPYC).", "the molecule H₂ in each method, in our DFT code (2 atoms): 69 s on one H200.", "rough r²SCAN relaxations of a search, in our DFT code, 24 runs (180 to 181 atoms): 183 to 2,619 s each on 4 vCPUs (AMD EPYC, Intel Xeon).", "single points in HSE06, DD-PBE0, HISS, with the search for lower states, in our DFT code (181 atoms): 916 s on 16 vCPUs (AMD EPYC).", "HSE06 relaxation and single point, in our DFT code (181 atoms): 867 s on 16 vCPUs (Intel Xeon).", "rough r²SCAN relaxations of a search, in our DFT code (180 atoms): 16 s on one H200.", "r²SCAN relaxation and single point, in our DFT code (180 atoms): 17 s on one H200.", "single points in r²SCAN, HSE06, DD-PBE0, HISS, with the search for lower states, in our DFT code (180 atoms): 139 s on one H200.", "single points in HSE06, with the search for lower states, in our DFT code (180 atoms): 42 s on one H200."]}